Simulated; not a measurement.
{"formula": "BaMg2Ag2Ga2", "space_group": "R-3m", "property": "orbital make-up of the electronic states", "method": {"name": "r²SCAN, with Löwdin's projections of the states", "program": "our DFT code", "known_error": "In our tests on 61 crystals, our DFT code and VASP agreed within 0.05 eV on a centre and 1 point on a share nine times in ten, but another choice of orbitals often changes a share by 10 to 60% of itself, and typically moves a centre by 0.1 eV, or by 0.3 for an early metal's d and 0.7 for a metal's p."}, "notes": ["Our DFT code projects the states on free atoms' orbitals, made orthogonal by Löwdin's method, and our own script averages over energy, so counts and shares are approximate.", "A shell's centre is the mean energy of the middle 80% of its filled states, over all its element's atoms, and its marks are the means around their 10% and 90% points. Its count includes its share of the bonds, so a formally empty shell has one too.", "Energies are from the Fermi level, and states are counted down to −12 eV, or −17 for Ba 5p, Ga 4s and Ga 4p. A shell may have gaps between its marks, so its centre is a mean and needn't be a level. Weight in a distant band can pull a mark far out, and the centre too.", "Densities of states are of both spins, and are converged to about 5%, except beside narrow peaks and in dips. Those at the Fermi level are averaged over about 0.1 eV, so beside a steep edge they take in its tail.", "The rest of the states lies in shells that aren't named, such as most elements' outer s, or in no orbital, as between the atoms. Most metals' empty p shells aren't projected on, so their neighbours' counts and shares take in part of that weight.", "The empty d shell of Ba is projected on for the shares, and not for the counts.", "The d shell of Ba is wide enough to take in part of the neighbours' states, so its weight at the Fermi level can be too high.", "These states are calculated without spin–orbit coupling, which would split Ba 5p."], "structure": {"cell": {"a": 4.565, "c": 27.107}, "sites": [["Ba", "3a", 0, 0, 0], ["Mg", "6c", 0, 0, 0.1394], ["Ag", "6c", 0, 0, 0.4407], ["Ga", "6c", 0, 0, 0.2477]], "relaxed_in": "r²SCAN", "starting_structure": "a calculated one from the Alexandria database"}, "values": {"filled_shells": {"Ba 5p": {"electrons_per_atom": 6.0, "centre_eV": -13.67, "lower_mark_eV": -13.8, "upper_mark_eV": -13.5}, "Ag 4d": {"electrons_per_atom": 9.8, "centre_eV": -5.1, "lower_mark_eV": -5.7, "upper_mark_eV": -4.4}, "Ga 4s": {"electrons_per_atom": 1.6, "centre_eV": -5.91, "lower_mark_eV": -7.7, "upper_mark_eV": -2.1}, "Ga 4p": {"electrons_per_atom": 3.2, "centre_eV": -1.73, "lower_mark_eV": -5.3, "upper_mark_eV": -0.2}}, "states_at_the_fermi_level_per_eV_per_atom": 0.57, "mean_states_per_eV_per_atom_in_ranges_from_the_fermi_level": {"−1.5 to 0 eV": 0.49, "−0.3 to 0 eV": 0.66, "0 to 0.3 eV": 0.38, "0 to 1.5 eV": 0.31}, "shares_at_the_fermi_level_percent": {"Ga 4p": 65, "Ba 5d": 14, "Ag 4d": 4, "Ga 4s": 2, "the rest": 15}, "states_at_the_fermi_level_per_eV_per_atom_of_its_element": {"Ba 5d": 0.56, "Ag 4d": 0.079, "Ga 4s": 0.041, "Ga 4p": 1.29}}, "ground_state": {"method": "r²SCAN", "program": "our DFT code", "energy_above_hull_meV_per_atom": 80, "magnetic_order": "none"}, "notes_on_the_results": {"notes": ["Within 1.5 eV of the Fermi level the density of states, per eV and atom and averaged over about 0.1 eV, is highest (0.66) at −0.20 eV. It stays above half of that from −1.73 to +0.23 eV, which reaches beyond those 1.5 eV. Within 1.5 eV of the Fermi level it is lowest (0.26) at +1.25 eV."]}, "run_times": {"this_property": ["Our DFT code, r²SCAN single point with density of states, 2 runs (7 atoms, 9×9×9 k-mesh, 17×17×17 k-mesh for the density of states): 20 to 24 s each on 16 vCPUs (AMD EPYC).", "Of these, the runs added for the analysis of the shells (methods run: r²SCAN) used 6.4 vCPU-minutes.", "Of these, the runs added for the analysis of the Fermi level (methods run: r²SCAN) used 5.3 vCPU-minutes.", "A calculation may also rest on runs that weren't added for it."]}}